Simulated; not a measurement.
{"formula": "Rh2FeGa", "space_group": "Fm-3m", "property": "orbital make-up of the electronic states", "method": {"name": "r²SCAN, with Löwdin's projections of the states", "program": "our DFT code", "known_error": "In our tests on 61 crystals, our DFT code and VASP agreed within 0.05 eV on a centre and 1 point on a share nine times in ten, but another choice of orbitals often changes a share by 10 to 60% of itself, and typically moves a centre by 0.1 eV, or by 0.3 for an early metal's d and 0.7 for a metal's p."}, "notes": ["Our DFT code projects the states on free atoms' orbitals, made orthogonal by Löwdin's method, and our own script averages over energy, so counts and shares are approximate.", "A shell's centre is the mean energy of the middle 80% of its filled states, over all its element's atoms, and its marks are the means around their 10% and 90% points. Its count includes its share of the bonds, so a formally empty shell has one too.", "Energies are from the Fermi level, and states are counted down to −12 eV, or −17 for Ga 4s and Ga 4p. A shell may have gaps between its marks, so its centre is a mean and needn't be a level. Weight in a distant band can pull a mark far out, and the centre too.", "Densities of states are of both spins, and are converged to about 5%, except beside narrow peaks and in dips. Those at the Fermi level are averaged over about 0.1 eV, so beside a steep edge they take in its tail.", "The rest of the states lies in shells that aren't named, such as most elements' outer s, or in no orbital, as between the atoms. Most metals' empty p shells aren't projected on, so their neighbours' counts and shares take in part of that weight.", "The remaining notes are on the crystal's structure and ground state.", "r²SCAN can give a metal moments that are too large, or that the real one lacks, and can choose the wrong order."], "values": {"filled_shells": {"Rh 4d": {"electrons_per_atom": 8.4, "centre_eV": -3.4, "lower_mark_eV": -5.7, "upper_mark_eV": -1.7}, "Fe 3d": {"electrons_per_atom": 6.4, "centre_eV": -4.35, "lower_mark_eV": -6.0, "upper_mark_eV": -2.0}, "Ga 4s": {"electrons_per_atom": 1.2, "centre_eV": -8.03, "lower_mark_eV": -9.6, "upper_mark_eV": -3.1}, "Ga 4p": {"electrons_per_atom": 2.4, "centre_eV": -4.55, "lower_mark_eV": -6.8, "upper_mark_eV": -1.8}}, "states_at_the_fermi_level_per_eV_per_atom": 0.98, "mean_states_per_eV_per_atom_in_ranges_from_the_fermi_level": {"−1.5 to 0 eV": 0.27, "−0.3 to 0 eV": 0.29, "0 to 0.3 eV": 1.32, "0 to 1.5 eV": 0.99}, "shares_at_the_fermi_level_percent": {"Rh 4d": 53, "Fe 3d": 39, "Ga 4p": 5, "the rest": 3}, "states_at_the_fermi_level_per_eV_per_atom_of_its_element": {"Rh 4d": 1.04, "Fe 3d": 1.51, "Ga 4s": 0.015, "Ga 4p": 0.19}}, "structure": {"cell": {"a": 5.987}, "sites": [["Rh", "8c", 0.25, 0.25, 0.25], ["Fe", "4a", 0, 0, 0], ["Ga", "4b", 0.5, 0.5, 0.5]], "relaxed_in": "r²SCAN", "starting_structure": "a calculated one from the Open Quantum Materials Database"}, "ground_state": {"method": "r²SCAN", "program": "our DFT code", "energy_above_hull_meV_per_atom": 0, "magnetic_order": "ferromagnetic"}, "notes_on_the_results": {"notes": ["Within 1.5 eV of the Fermi level the density of states, per eV and atom and averaged over about 0.1 eV, is highest (1.53) at +0.95 eV. It stays above half of that from −0.08 to +1.18 eV. Within 1.5 eV of the Fermi level it is lowest (0.076) at −0.35 eV."]}, "run_times": {"this_property": ["Our DFT code, r²SCAN single point with density of states (4 atoms, 10×10×10 k-mesh, 19×19×19 k-mesh for the density of states, spin-polarised): 28 s on 4 vCPUs (AMD EPYC)."]}}